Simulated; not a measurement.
{"material": "amorphous Ni₆₅Hf₁₆N₁₀Co₉", "nominal_atomic_percent": {"Co": 9.0, "Hf": 16.0, "N": 10.0, "Ni": 65.0}, "how_its_cells_were_made": "The learned potential PET-OMat-S 1.0 cooled 6 melts of about 100 atoms (starting temperature 3300 to 3800 K) at 74 to 84 K/ps, with its pressure corrected to DFT's, to 45% of their starting temperature, and then to 300 K in a few ps. VASP, in r²SCAN at one k-point, with collinear spin from a ferromagnetic start, then relaxed each glass's atoms and volume at 0 K. Springs keep nitrogen atoms from pairing while a cell is hot, so a real melt might lose that nitrogen as gas. So fast a quench leaves more disorder than a real glass has, and the composition may really crystallise or unmix.", "cell": "Number 3 of 6. One cell's values scatter about the glass's.", "atoms_in_the_cell": {"Co": 9, "Hf": 16, "N": 9, "Ni": 64}, "structure": {"method": "A learned potential's quench, relaxed in r²SCAN by VASP.", "cubic_cell_side_angstrom": 10.511, "positions_angstrom": {"Co": [[0.09, 4.35, 0.62], [8.33, 7.59, 1.74], [6.78, 1.08, 1.1], [6.08, 0.63, 5.0], [8.75, 3.47, 9.61], [6.83, 3.61, 3.68], [7.66, 2.78, 5.6], [9.63, 5.6, 2.58], [0.52, 3.69, 3.29]], "Hf": [[3.67, 9.25, 7.94], [1.53, 9.26, 1.2], [4.63, 6.35, 3.76], [0.75, 3.31, 8.78], [0.71, 10.43, 8.91], [3.51, 4.56, 9.81], [1.95, 8.41, 4.27], [1.73, 7.13, 9.33], [4.48, 9.33, 0.4], [2.99, 6.37, 6.47], [8.88, 2.99, 1.94], [4.91, 3.3, 5.55], [9.19, 10.28, 2.16], [1.85, 5.68, 2.3], [1.41, 1.15, 3.4], [6.0, 6.48, 0.56]], "N": [[3.96, 0.93, 8.39], [2.84, 8.57, 6.15], [1.94, 5.15, 8.46], [2.48, 6.34, 4.33], [10.49, 0.06, 0.43], [0.58, 9.67, 3.09], [4.91, 5.64, 5.8], [2.48, 9.46, 9.79], [1.59, 7.19, 0.89]], "Ni": [[0.42, 5.98, 4.69], [9.83, 7.9, 5.74], [2.13, 10.43, 5.92], [4.38, 6.89, 9.06], [2.51, 4.46, 4.68], [6.61, 1.42, 7.24], [6.25, 9.65, 6.8], [9.7, 2.04, 4.41], [3.91, 8.96, 2.77], [9.5, 9.03, 10.37], [8.78, 5.99, 6.57], [9.02, 4.41, 4.6], [6.04, 4.34, 9.66], [10.22, 6.79, 0.55], [5.53, 0.31, 9.23], [8.45, 6.75, 4.27], [6.14, 8.44, 8.93], [3.49, 0.79, 1.85], [10.31, 10.12, 4.83], [5.9, 10.27, 2.82], [3.31, 2.89, 3.23], [10.1, 7.98, 3.26], [7.64, 1.32, 3.51], [7.83, 8.07, 7.15], [7.08, 5.63, 2.74], [0.26, 1.4, 6.55], [3.88, 0.64, 4.15], [0.6, 3.64, 5.73], [2.71, 3.9, 7.14], [4.35, 0.88, 6.52], [5.41, 2.11, 2.78], [7.84, 10.09, 8.71], [6.25, 8.07, 2.62], [6.6, 3.63, 1.26], [8.09, 7.41, 9.82], [8.02, 9.3, 4.25], [7.09, 9.3, 0.51], [5.01, 4.95, 7.6], [8.31, 0.57, 5.79], [2.52, 2.21, 5.46], [8.89, 1.63, 7.98], [6.94, 2.13, 9.56], [1.19, 8.43, 7.06], [3.63, 6.95, 1.03], [7.04, 6.03, 8.32], [8.97, 1.11, 10.32], [9.5, 5.55, 9.03], [5.47, 7.25, 6.93], [4.74, 2.38, 0.44], [9.9, 7.77, 8.32], [4.46, 4.55, 1.89], [6.51, 7.81, 4.98], [9.63, 9.79, 7.11], [2.38, 3.19, 1.12], [0.52, 5.71, 7.23], [6.77, 5.32, 5.44], [9.32, 3.83, 7.17], [2.98, 1.07, 10.04], [2.35, 1.56, 7.75], [4.5, 9.08, 5.2], [0.56, 1.83, 0.85], [7.06, 3.7, 7.64], [8.28, 5.3, 0.56], [4.69, 2.62, 8.36]]}}, "density": {"method": "The volume that VASP's r²SCAN gave after the learned potential's quench.", "known_error": "Against 31 measured amorphous metals it was 3% high on average, and its root-mean-square error in a change was 9%.", "g_per_cm3": 10.4}}